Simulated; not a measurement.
{"formula": "C21H24O11", "space_group": "P1", "property": "band gap", "method": {"name": "HSE06, without phonons or spin–orbit coupling, but for the values that name the coupling", "program": "dft", "known_error": "In our tests on crystals of molecules or rare-gas atoms, HSE06's gap was 2 to 4.6 eV narrower than our G₀W₀'s and 3.8 narrower than one measured band gap, though 0.3 above one edge of absorption."}, "notes": ["Coordinates of k are in the reciprocal axes of the conventional cell."], "values": {"band_gap_eV": 4.45, "gap_type": "direct", "valence_top_at": "zone-boundary point k = (0.5, 0, 0)", "conduction_bottom_at": "zone-boundary point k = (0.5, 0, 0)", "least_direct_gap_eV": 4.45, "band_gap_with_spin_orbit_eV": 4.45}, "structure": {"cell": {"a": 5.648, "b": 8.773, "c": 11.314, "alpha": 102.1, "beta": 92.63, "gamma": 104.29}, "sites": [["C", "1a", 0, 0, 0], ["C", "1a", -0.001, 0.5835, 0.4018], ["C", "1a", 0.023, 0.2454, 0.1638], ["C", "1a", 0.0678, 0.9201, 0.098], ["C", "1a", 0.0895, 0.2525, 0.6298], ["C", "1a", 0.1395, 0.6625, 0.026], ["C", "1a", 0.189, 0.6632, 0.5074], ["C", "1a", 0.2038, 0.0485, 0.208], ["C", "1a", 0.3364, 0.5794, 0.9969], ["C", "1a", 0.4554, 0.0442, 0.3786], ["C", "1a", 0.5093, 0.209, 0.434], ["C", "1a", 0.6052, 0.9487, 0.4048], ["C", "1a", 0.632, 0.3048, 0.818], ["C", "1a", 0.6492, 0.2578, 0.9363], ["C", "1a", 0.6922, 0.7416, 0.7068], ["C", "1a", 0.7163, 0.277, 0.5162], ["C", "1a", 0.8116, 0.0185, 0.4872], ["C", "1a", 0.8696, 0.183, 0.5435], ["C", "1a", 0.8732, 0.1302, 0.0494], ["C", "1a", 0.8982, 0.8596, 0.7917], ["C", "1a", 0.9009, 0.3712, 0.2244], ["H", "1a", 0.1642, 0.0528, 0.9606], ["H", "1a", 0.1502, 0.5947, 0.5781], ["H", "1a", 0.1927, 0.165, 0.6452], ["H", "1a", 0.1813, 0.7864, 0.5451], ["H", "1a", 0.2034, 0.3051, 0.1403], ["H", "1a", 0.2553, 0.4543, 0.9502], ["H", "1a", 0.3712, 0.6597, 0.482], ["H", "1a", 0.3772, 0.1199, 0.1849], ["H", "1a", 0.4676, 0.6422, 0.9441], ["H", "1a", 0.3889, 0.2808, 0.4126], ["H", "1a", 0.4396, 0.5816, 0.0817], ["H", "1a", 0.4848, 0.3633, 0.8119], ["H", "1a", 0.5319, 0.7906, 0.7098], ["H", "1a", 0.5623, 0.8224, 0.3586], ["H", "1a", 0.5928, 0.1944, 0.7462], ["H", "1a", 0.6384, 0.6285, 0.7366], ["H", "1a", 0.6886, 0.0753, 0.0701], ["H", "1a", 0.744, 0.7197, 0.6146], ["H", "1a", 0.7598, 0.4038, 0.5615], ["H", "1a", 0.7324, 0.3165, 0.26], ["H", "1a", 0.807, 0.3819, 0.8045], ["H", "1a", 0.8602, 0.4431, 0.1624], ["H", "1a", 0.9316, 0.9457, 0.5069], ["H", "1a", 0.9053, 0.8439, 0.1254], ["O", "1a", 0.053, 0.1505, 0.2495], ["O", "1a", 0.0756, 0.4721, 0.3239], ["O", "1a", 0.0933, 0.9289, 0.7642], ["O", "1a", 0.1597, 0.3942, 0.6839], ["O", "1a", 0.2318, 0.8252, 0.0541], ["O", "1a", 0.2518, 0.9684, 0.2975], ["O", "1a", 0.4982, 0.2541, 0.0089], ["O", "1a", 0.7988, 0.6087, 0.3883], ["O", "1a", 0.8333, 0.8804, 0.9067], ["O", "1a", 0.8561, 0.2102, 0.9523], ["O", "1a", 0.9246, 0.5976, 0.0277]], "relaxed_in": "r²SCAN+rVV10", "starting_structure": "a measured one from the Crystallography Open Database"}, "ground_state": {"method": "r²SCAN+rVV10", "program": "dft", "energy_above_hull_meV_per_atom": 222, "band_gap_eV": 3.55, "magnetic_order": "none"}, "notes_on_the_results": {"notes": ["The valence bands are as high at the zone-boundary point k = (0.5, −0.5, 0.5), to within 0.01 eV.", "Spin–orbit coupling doesn't change the gap in r²SCAN on this structure, and so is taken not to change HSE06's.", "The remaining notes are on the crystal's structure and ground state.", "Its volume ends 6% smaller than in the measured structure from which it began. The calculation leaves out thermal and zero-point expansion."]}, "run_times": {"this_property": ["HSE06 single point with band energies (56 atoms, 12 k-points, bands at 5 k-points): 42 s on 16 vCPUs (Intel Xeon).", "r²SCAN single point, 2 runs (56 atoms): 11 s (24 k-points) and 31 s (84 k-points) on 16 vCPUs (Intel Xeon).", "r²SCAN single point with band energies, 2 runs (56 atoms, 24 k-points): 18 s (bands at 23 k-points) and 38 s (bands at 110 k-points) on 16 vCPUs (AMD EPYC).", "r²SCAN+SOC single point with band energies (56 atoms, 24 k-points, with a search for the band edges over many further k-points): 88 s on 16 vCPUs (AMD EPYC).", "Together these used 61 vCPU-minutes.", "Of these, the runs added for a study of the band edges with spin–orbit coupling (methods run: r²SCAN, r²SCAN+SOC) used 50 vCPU-minutes.", "A calculation may also rest on runs that weren't added for it."]}}